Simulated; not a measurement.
{"formula": "C16H20O2", "space_group": "P-1", "property": "orbital make-up of the electronic states", "method": {"name": "r²SCAN+rVV10, with Löwdin's projections of the states", "program": "our DFT code", "known_error": "In our tests on 61 crystals, our DFT code and VASP agreed within 0.05 eV on a centre and 1 point on a share nine times in ten, but another choice of orbitals often changes a share by 10 to 60% of itself, and typically moves a centre by 0.1 eV, or by 0.3 for an early metal's d and 0.7 for a metal's p."}, "notes": ["Our DFT code projects the states on free atoms' orbitals, made orthogonal by Löwdin's method, and our own script averages over energy, so counts and shares are approximate.", "A shell's centre is the mean energy of the middle 80% of its filled states, over all its element's atoms, and its marks are the means around their 10% and 90% points. Its count includes its share of the bonds, so a formally empty shell has one too.", "Energies are from the valence-band top, and states are counted down to −12 eV. A shell may have gaps between its marks, so its centre is a mean and needn't be a level. Weight in a distant band can pull a mark far out, and the centre too.", "The shares of the highest filled and the lowest empty state are means over any states that are degenerate with them. Those within 0.3 eV can differ, since a flatter band nearby can outweigh that state.", "The rest of the states lies in shells that aren't named, such as most elements' outer s, or in no orbital, as between the atoms.", "The remaining notes are on the crystal's structure and ground state.", "In a crystal of molecules, the gap in r²SCAN+rVV10 was typically 35 to 45% narrower than by G₀W₀ in our tests."], "caution": "Some of these results are doubtful; see the notes after them.", "structure": {"cell": {"a": 6.341, "b": 7.364, "c": 7.364, "alpha": 71.6, "beta": 88.06, "gamma": 72.61}, "sites": [["C", "2i", 0.0184, 0.4302, 0.2793], ["C", "2i", 0.0263, 0.9488, 0.2652], ["C", "2i", 0.0664, 0.9777, 0.9253], ["C", "2i", 0.2452, 0.8371, 0.3056], ["C", "2i", 0.2649, 0.3176, 0.3187], ["C", "2i", 0.2925, 0.8582, 0.9738], ["C", "2i", 0.364, 0.2945, 0.1351], ["C", "2i", 0.3808, 0.7911, 0.1608], ["H", "2i", 0.0079, 0.416, 0.8159], ["H", "2i", 0.0613, 0.5629, 0.5887], ["H", "2i", 0.0646, 0.6446, 0.7886], ["H", "2i", 0.0772, 0.0175, 0.6228], ["H", "2i", 0.2795, 0.2148, 0.0744], ["H", "2i", 0.2935, 0.1687, 0.425], ["H", "2i", 0.3167, 0.7832, 0.4517], ["H", "2i", 0.3483, 0.4001, 0.3762], ["H", "2i", 0.3475, 0.4419, 0.0289], ["H", "2i", 0.4471, 0.2966, 0.802], ["O", "2i", 0.4065, 0.8185, 0.8249]], "relaxed_in": "r²SCAN+rVV10", "starting_structure": "a measured one from the Crystallography Open Database"}, "values": {"filled_shells": {"C 2p": {"electrons_per_atom": 2.9, "centre_eV": -5.27, "lower_mark_eV": -9.4, "upper_mark_eV": -2.0}, "H 1s": {"electrons_per_atom": 0.7, "centre_eV": -5.62, "lower_mark_eV": -10.1, "upper_mark_eV": -3.1}, "O 2p": {"electrons_per_atom": 4.2, "centre_eV": -5.05, "lower_mark_eV": -8.9, "upper_mark_eV": -1.6}}, "shares_within_0.3_eV_of_the_valence_band_top_percent": {"C 2p": 81, "O 2p": 16, "H 1s": 2, "the rest": 1}, "shares_within_0.3_eV_of_the_conduction_band_bottom_percent": {"C 2p": 87, "O 2p": 6, "H 1s": 1, "the rest": 5}, "shares_of_the_highest_filled_state_percent": {"C 2p": 81, "O 2p": 16, "H 1s": 2, "the rest": 1}, "shares_of_the_lowest_empty_state_percent": {"C 2p": 87, "O 2p": 4, "H 1s": 2, "the rest": 6}}, "ground_state": {"method": "r²SCAN+rVV10", "program": "our DFT code", "energy_above_hull_meV_per_atom": 133, "magnetic_order": "none"}, "notes_on_the_results": {"notes": ["What a shell has below the lowest energy that is counted, as in the 2s bands of N, O and F, is left out, so its count can be short. That limit may run through a band here, so the marks and centres of H 1s may depend on it.", "The remaining notes are on the crystal's structure and ground state.", "Its volume ends 6% smaller than in the measured structure from which it began. The calculation leaves out thermal and zero-point expansion."]}, "run_times": {"this_property": ["Our DFT code, r²SCAN+rVV10 single point with density of states (38 atoms, 4×4×4 k-mesh, 648-point k-mesh for the density of states): 56 s on 16 vCPUs (AMD EPYC)."]}}